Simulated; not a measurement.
{"fragment": "F", "formula": "F", "covered_by": "Si*, 19 in the cell, or 16.9 a nm²", "face": "Mo(110)", "about": "Part of a network of reactions for the thermal atomic layer deposition of Mo on itself. The slab was cut from the crystal at rev-vdW-DF2's lattice (a = 3.149 Å), and is 6.7 Å thick, with its lowest 50% of atoms held. In rev-vdW-DF2's tests of this slab with Cl, CO and an adatom, a finer k-mesh than the energies' moved an energy of adsorption by up to 0.03 eV (1.5%), a wider cell (where the site was the same) by 0.02 eV (0.8%), and more held layers by 0.02 eV (0.9%), where the percentages are of those energies' mean size. ", "method": "Plane-wave PAW DFT in our DFT code. rev-vdW-DF2 made the structures and vibrations, from starts that learned potentials proposed, and r²SCAN+rVV10, optB88-vdW and RPBE are single points on those structures. optB88-vdW is close kin to rev-vdW-DF2, so their agreement shows little. RPBE has no dispersion, so it binds large fragments too weakly, to the slab and to each other. A star marks what is adsorbed. Energies are electronic, with no zero-point energy unless they say so. PET-MAD ran with D3 dispersion. The slab is Mo64, with its lowest 32 atoms held, in a cell of 1.12 nm² by 25 Å, with a dipole correction. Its k-mesh is 2×2 shifted for structures and 3×3 for energies, which are extrapolated from a Gaussian smearing of 0.2 eV. Each energy had a search for lower electronic states. rev-vdW-DF2's also tested for a magnet, and the other methods have spin only where it found one. In a bond or a structure the slab's atoms are marked (s) and the layer's (l), and z is from the slab's highest atom under the layer alone. Atoms count as bonded within 1.22 times the sum of their covalent radii plus 0.1 Å, and hollows of different stacking aren't told apart. Wavenumbers are with the slab held still, so by the reduced mass the stretch of a bond to one of its atoms is too low, by up to about half where that atom is much the lighter. The layer is held still too, so the stretch of a heavy atom's bond to one of its light atoms can be several times too low. The layer serves as the surface. Its atoms stay near their places in the lowest arrangement found in which all touch the slab, and none of the slab's moves by over about 1.8 Å. Each energy is taken against that layer alone. Whatever the equation names is added to the whole layer. Whether such a layer would form, or last at a process's temperature, isn't tested here.", "the_layer_alone_in_rev-vdW-DF2": {"copies_by_their_bonds": {"Si to 3 Mo": 14, "no bond to the slab": 2, "Si to 4 Mo": 2, "Si to 1 Mo": 1}, "contacts_of_bonding_length_between_copies": {"Si–Si": 34}}, "known_errors": ["Against 9 binding energies of H, O and small molecules on Ru, Rh and Ir, derived from measurements, the mean absolute error was 0.33 eV (29% of the mean size) in rev-vdW-DF2, 0.49 (43%) in r²SCAN+rVV10, 0.33 (29%) in optB88-vdW and 0.29 (25%) in RPBE. In rev-vdW-DF2, all of them were too strong. RPBE's error is mostly that of NH₃ and two alkanes, which it binds too weakly or not at all. In rev-vdW-DF2, 7 differences between them of over 0.2 eV (0.61 on average) were 25% off, and 100% had the right sign. So rev-vdW-DF2 missed our pass mark (0.2 eV and 25%, with differences under 50% off and 85% right in sign). Trends between faces are barely tested. No measured case had a halogen, a precursor or a large ligand, or was on Mo or a compound.", "That check is of clean faces. Among spectators only two values were checked, water's binding among O on Ru and CO's barrier to burning among O on Rh (with 0.44 of a layer, against the measured 0.5), and the mean absolute error was 0.18 eV (20% of the mean size) in rev-vdW-DF2, 0.33 (37%) in r²SCAN+rVV10, 0.18 (21%) in optB88-vdW and 0.27 (30%) in RPBE. These are too few for a pass.", "A lower arrangement may exist. A fragment that is no step's reactant has seldom had such a start.", "Of 161 random states and tops on covered faces, a search twice as long from another seed found one lower by over 0.1 eV for 29 (18%), by 1.12 eV at most, and only a higher one for 25. It found one for 1 of the 2 that had none.", "In 14 random cases with no spin in the narrower cells, VASP's r²SCAN+rVV10 gave the saddles' heights over their two ends within 0.008 eV of this program's on average (1.0% of their mean size), and 0.04 eV at worst."], "search": "The learned potential PET-MAD relaxed 32 starts. Another learned potential relaxed the lowest again, with more starts. DFT relaxed 2 of the proposed structures.", "reaction": "F(g) → F*", "its_energy_eV": {"covered": {"rev-vdW-DF2": -5.19, "r²SCAN+rVV10": -5.12, "optB88-vdW": -5.17, "RPBE": -4.81, "range": "0.38 eV, 7% of their mean size (0.07 eV without RPBE)", "signs": "agree"}, "clean": {"rev-vdW-DF2": -5.18, "r²SCAN+rVV10": -5.14, "optB88-vdW": -5.18, "RPBE": -4.61}}, "rise_from_the_clean_face_eV": {"rev-vdW-DF2": -0.01, "r²SCAN+rVV10": 0.02, "optB88-vdW": 0.01, "RPBE": -0.2, "range": "0.22 eV, of values near zero (0.03 eV without RPBE)", "signs": "too near zero to tell"}, "in_rev-vdW-DF2": {"bonded": "F to 1 Si", "bonded_on_the_clean_face": "F to 3 Mo", "bonds_to_the_slab_Å": {"F1–Si(l)": [1.61]}, "bader_charge_e": -0.86, "work_function_eV": {"the_layer_alone": 4.85, "with_it": 5.04}, "structure_Å": "F1 0.00 0.00 4.73; Si(l) 0.03 0.00 3.12"}, "run_times": ["a search for a fragment's layers with the learned potential PET-MAD (89 atoms): 1,412 s on 16 vCPUs (AMD EPYC).", "anneals by molecular dynamics, and relaxations with a learned potential, and not DFT (83 atoms): 107 s on one shared H100.", "relaxations with a learned potential, and not DFT, 2 runs (83 to 84 atoms): 2 to 5 s each on one shared H100.", "rev-vdW-DF2 relaxation of a slab in our DFT code, 6 runs (83 to 84 atoms): 49 to 86 s each on 16 vCPUs (AMD EPYC).", "rev-vdW-DF2 single point on a slab in our DFT code, with a search for lower electronic states, 4 runs (83 to 84 atoms): 28 to 1,250 s each on 16 vCPUs (AMD EPYC, Intel Xeon).", "a search for a fragment's poses with the learned potential PET-MAD (84 atoms): 68 s on 16 vCPUs (AMD EPYC).", "r²SCAN+rVV10 single point on a slab in our DFT code, with a search for lower electronic states, 2 runs (83 to 84 atoms): 182 to 621 s each on 16 vCPUs (AMD EPYC, Intel Xeon).", "optB88-vdW single point on a slab in our DFT code, with a search for lower electronic states, 2 runs (83 to 84 atoms): 69 to 168 s each on 16 vCPUs (Intel Xeon).", "RPBE single point on a slab in our DFT code, with a search for lower electronic states, 2 runs (83 to 84 atoms): 34 to 54 s each on 16 vCPUs (AMD EPYC, Intel Xeon).", "rev-vdW-DF2 force constants of an adsorbate by finite differences in our DFT code (84 atoms): 103 s on 16 vCPUs (AMD EPYC)."]}